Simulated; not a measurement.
{"formula": "BaMnSe3", "space_group": "P6_3/mmc", "property": "magnetic ground state among collinear orders", "method": {"name": "r²SCAN+rVV10", "program": "dft", "known_error": "On metals of V to Ni other than oxides and halides in our tests, it told rightly whether a magnet has a net moment or is an antiferromagnet in 82 of 96, made strong magnets' net moments 14% too large on average, and gave moments to 13 of 22 that have no magnetic order. Its competing phases and elements may have used any of our builds. Put on one zero, their energies agreed within 0.13 meV per atom in nine of ten, but about one magnetic run in fifty ended in another state."}, "notes": ["The moments are spins alone, and a site's is that within a sphere whose radius is about 0.4 of its atom's shortest bond.", "Plain r²SCAN's moments in the antiferromagnetic metals that we tested were about right where the measured ones are large, but 1 to 2 μB too high where those are about 2 μB or less. Plain r²SCAN also gives moments, small or large, to many metals that have no magnetic order."], "caution": "Some of these results are doubtful; see the notes after them.", "structure": {"cell": {"a": 6.93, "c": 6.011}, "sites": [["Ba", "2c", "1/3", "2/3", 0.25], ["Mn", "2a", 0, 0, 0], ["Se", "6h", 0.8353, 0.6706, 0.25]], "relaxed_in": "r²SCAN+rVV10", "starting_structure": "a calculated one from the Alexandria database"}, "values": {"magnetic_order": "antiferromagnetic", "kind_of_order_is_decided_in_this_method": true, "net_moment_μB_per_formula_unit": 0.0, "site_moments_μB": {"Mn": [3.17, -3.17]}, "list_of_orders": [{"order": "the ground state's order (spins opposed in all of the Mn–Mn pairs at 3.01 Å and 2/3 at 6.93 Å)", "energy_meV_per_magnetic_atom": -27}, {"order": "spins opposed in half of the Mn–Mn pairs at 3.01 Å and 2/3 at 6.93 Å", "energy_meV_per_magnetic_atom": -11.7}, {"order": "spins opposed in all of the Mn–Mn pairs at 3.01 Å and none at 6.93 Å", "energy_meV_per_magnetic_atom": -8.7}, {"order": "spins opposed in none of the Mn–Mn pairs at 3.01 Å and 2/3 at 6.93 Å", "energy_meV_per_magnetic_atom": -3.6}, {"order": "parallel spins", "energy_meV_per_magnetic_atom": 0}]}, "ground_state": {"method": "r²SCAN+rVV10", "program": "dft", "energy_above_hull_meV_per_atom": 29}, "notes_on_the_results": {"notes": ["By their coarse meshes of k-points, the list's energies can be several meV off.", "In a separate calculation of its elastic constants at 0 K, a strain lowered the structure's energy, so it came out mechanically unstable. These values are for it undistorted.", "Spins are opposed in all of the Mn–Mn pairs at 3.01 Å. The spins form alternating (102) layers, 2.7 Å apart.", "This is the lowest state found from six collinear starts. The list's distances and energies, per Mn, are from rougher runs with fewer k-points, on the structure relaxed from parallel spins. With the two compared states relaxed and with the full k-points, this state lies 29 meV per Mn below parallel spins. The list leaves out further states, from +5.0 up.", "By our own fit to the orders' energies, the couplings compete. So a non-collinear order, which this search leaves out, is likely to be lower.", "In its magnetic order, a distortion strains the crystal by up to 0.2%, which is averaged out in the structure that is given.", "The ground state's bands, in r²SCAN+rVV10, touch or overlap only slightly, and that functional can close a real gap."]}}